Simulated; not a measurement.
{"material": "amorphous SiO₂/largely crystalline HfO₂ with an oxide layer of 50% Sm and 50% Sr", "family": "dipole layers between amorphous silica and largely crystalline hafnia", "design": {"dopant": "Sm", "codopant": "Sr", "share": 50}, "added_cations_1e14_per_cm2": {"Sm": 3.63, "Sr": 3.63}, "method": "Learned potentials made this structure. NEP89 quenched the two films, and PET-MAD relaxed them, and then, with every mass set to 25 u, melted the middle of the stack at 5000 K, held it at 3200 K for 4.5 ps, cooled it to 1400 K in 9 ps and then to 100 K, and relaxed it. r²SCAN in our DFT code at 500 eV (PAW, Γ point, dipole correction) then relaxed it for up to 12 steps, towards 0.12 eV/Å. Atoms tagged 0 stayed where the potentials put them, and those tagged 2 moved as one body. The undoped stacks' and crystalline oxides' values were calculated beforehand in our DFT code, with the same PAW files. A threshold shift is the vacuum step of a blank, which is the same stack with a layer of HfO₂, less this stack's. The learned potential is poor for open 4f shells, so it melted Y in place of Sm, and only the DFT relaxation tells the two apart. There Sm is trivalent, with its 4f electrons held in the core, so their levels are left out of the gap.", "check_against_measurements": "This method missed its check: for six elements, differences between mean shifts were 0.32 V off, where 0.25 was allowed and predicting no change gives 0.44. That supports a large change's direction, and not its size. The other quantities are unchecked. No measured shift was compared for Sm. Measured with Sr alone, in other stacks: the most negative of five caps of unknown dose (Kirsch et al., Applied Physics Letters, 2008), whose shifts were 0.25 to 0.6 V in size (Sivasubramani et al., VLSI Symposium 2007).", "limits": "There is no silicon channel, gate metal or fixed charge, and the layer was put at the interface by hand. The potentials have no explicit long-range electrostatics. PET-MAD's energies favour large dipoles more than r²SCAN's do, so it probably exaggerates differences between layers. The slab's free faces can set its gap. The melt's height is fixed by an assumed volume for each oxide, which the added thickness mostly repeats.", "note": "This is one small glass. Its step scatters from glass to glass by 0.6 to 1.2 V, depending on the layer, so only the mean of many is a prediction. A state's shares are as our DFT code divides it among the atoms, and another division would give other shares.", "caution": "Some of these results are doubtful; see the notes after them.", "zero_of_the_shifts": "The blank only adds HfO₂ to HfO₂, which should shift nothing, yet its vacuum step lies 0.26 ± 0.05 V from that of the stack with no layer, for an unknown cause. So the zero of these shifts is unsure by about that much, and those from the blank were mostly more negative than the measured ones.", "threshold_shift_of_all_cells_V": {"mean": -0.923, "standard_error": 0.067, "cells": 128, "mean_from_the_stack_with_no_layer": -0.659}, "r2SCAN": {"vacuum_step_hafnia_less_silica_eV": 0.089, "slab_gap_eV": 3.422, "highest_filled_state_shares": {"O": 0.94, "Si": 0.0, "Hf": 0.04, "Sr": 0.0, "Sm": 0.01}, "lowest_empty_state_shares": {"O": 0.67, "Si": 0.25, "Hf": 0.01, "Sr": 0.06, "Sm": 0.01}, "threshold_shift_V": -0.823, "largest_force_left_eV_per_angstrom": 0.094, "dopants": {"Sm": {"effective_coordination_number": 6.02, "oxygen_bond_angstrom": 2.356, "share_of_its_oxygens_on_Si": 0.19, "share_of_its_oxygens_on_Hf": 0.9}, "Sr": {"effective_coordination_number": 4.68, "oxygen_bond_angstrom": 2.511, "share_of_its_oxygens_on_Si": 0.59, "share_of_its_oxygens_on_Hf": 0.47}}, "Si_O_Si_bridges": 44, "oxygens_on_one_Si": 8, "O_O_bonds": 0}, "structure_from_the_learned_potentials": {"cell_angstrom": [10.5, 10.5, 29.0], "elements": "O O Si O O O O O O O Si O O O Si Si O O Si Si O O Si Si O O Si O Si Si O Si Si Si Si Si O Si Si O Si O Si O O O O O Si O O O O O O Si O O O O O O O Si O O Si O O O O O O Hf Hf Hf O O O Hf O O O O O Hf O O O Hf Hf Hf O O O Hf O O O O O Hf O O O O O O O Hf O O O O Hf O Hf O O Hf Hf O O O Hf O O O O O Hf O Hf Hf Hf Hf O Hf O O O Hf O Hf Sr O Sm O O Sm O Sm O Sr Sr O O Sr O Sm O O", "tags": "101000101101001011110110100000111000111111111010111100001000001000010111221122212111221111121222212112122121221211111212211122222221111211122221111111111111111111", "positions_angstrom": [[8.732, 8.655, 9.993], [10.096, 2.97, 5.975], [1.248, 10.204, 11.307], [10.276, 7.886, 8.098], [8.275, 9.634, 7.455], [0.673, 5.413, 7.217], [8.159, 4.558, 10.383], [6.567, 9.819, 5.31], [0.933, 6.225, 9.672], [0.114, 9.513, 12.176], [7.968, 6.648, 6.324], [6.515, 6.326, 13.499], [10.433, 0.871, 7.52], [6.603, 4.826, 8.316], [6.264, 7.165, 12.176], [10.237, 1.318, 5.965], [3.566, 2.427, 10.937], [2.847, 2.085, 15.977], [7.1, 1.143, 10.703], [2.055, 5.357, 10.485], [8.426, 7.992, 5.468], [0.318, 2.929, 13.524], [4.894, 3.015, 11.729], [3.906, 7.888, 7.874], [2.897, 6.576, 11.185], [9.047, 0.356, 5.34], [1.273, 0.52, 8.35], [5.052, 3.951, 6.494], [8.095, 9.594, 5.842], [8.754, 8.41, 8.407], [5.504, 4.191, 10.76], [3.592, 8.074, 11.006], [3.091, 2.807, 9.459], [2.573, 0.771, 5.811], [4.541, 2.48, 6.945], [5.128, 10.182, 5.975], [1.413, 1.286, 11.847], [0.711, 2.851, 11.996], [7.756, 9.424, 11.016], [7.458, 8.373, 12.21], [6.647, 5.03, 9.979], [4.873, 8.014, 12.004], [3.826, 3.179, 16.59], [2.812, 4.419, 9.403], [1.435, 4.327, 11.592], [2.347, 10.496, 7.246], [5.987, 1.804, 11.592], [4.578, 6.407, 7.725], [8.951, 3.268, 9.793], [10.011, 2.76, 10.886], [6.524, 6.502, 10.681], [7.824, 2.09, 9.622], [7.896, 7.128, 7.893], [5.435, 1.147, 6.657], [3.135, 2.264, 6.149], [9.962, 4.317, 6.937], [6.58, 10.167, 10.142], [4.354, 2.448, 8.552], [2.32, 7.533, 7.635], [6.473, 6.124, 5.967], [8.878, 5.3, 6.214], [1.109, 0.936, 5.13], [3.998, 8.334, 9.447], [0.96, 6.769, 8.11], [9.624, 3.639, 8.384], [4.681, 8.892, 6.86], [5.628, 5.337, 7.118], [1.817, 1.957, 8.955], [3.78, 10.468, 5.051], [2.669, 9.337, 11.529], [2.906, 4.46, 16.973], [1.014, 10.129, 9.669], [5.771, 5.684, 21.938], [7.026, 2.182, 23.52], [8.468, 3.737, 18.347], [5.651, 2.294, 19.717], [8.494, 5.686, 22.125], [5.772, 2.182, 21.938], [5.734, 0.433, 23.894], [3.268, 4.532, 18.972], [5.732, 7.439, 23.894], [4.574, 7.446, 20.294], [10.408, 6.919, 17.768], [10.328, 4.47, 17.929], [0.479, 3.934, 23.886], [9.61, 7.434, 22.413], [5.207, 0.582, 15.812], [9.904, 9.365, 17.858], [9.728, 0.449, 20.225], [0.802, 8.351, 16.355], [8.651, 0.429, 18.104], [7.028, 9.181, 23.52], [7.262, 9.474, 18.485], [3.246, 2.185, 22.134], [5.774, 9.179, 21.936], [9.608, 3.934, 22.412], [0.48, 0.434, 23.887], [7.138, 7.563, 19.991], [8.496, 9.183, 22.126], [4.586, 3.98, 20.368], [9.934, 7.407, 20.213], [4.358, 7.437, 22.424], [2.163, 8.793, 18.098], [8.175, 7.432, 23.943], [2.92, 3.934, 23.946], [4.961, 5.739, 18.319], [5.732, 3.936, 23.895], [4.944, 0.444, 20.236], [8.173, 3.934, 23.938], [1.771, 9.183, 23.52], [1.704, 3.794, 19.858], [0.478, 7.434, 23.887], [8.005, 5.699, 18.693], [2.273, 7.021, 16.21], [6.252, 5.75, 19.887], [7.64, 7.43, 16.582], [0.474, 2.179, 19.798], [0.522, 5.678, 21.93], [9.686, 3.91, 20.297], [1.772, 5.682, 23.518], [7.027, 5.684, 23.519], [2.264, 6.242, 19.057], [7.069, 1.826, 18.322], [1.696, 10.044, 15.725], [9.609, 0.435, 22.414], [3.244, 9.187, 22.134], [2.92, 0.435, 23.949], [3.244, 5.686, 22.132], [0.519, 2.182, 21.932], [8.175, 0.433, 23.941], [4.36, 0.435, 22.425], [4.978, 7.363, 16.094], [8.568, 7.621, 18.354], [3.599, 7.334, 17.631], [5.703, 9.034, 19.836], [4.36, 3.936, 22.423], [10.44, 7.416, 14.823], [6.709, 2.076, 15.809], [7.0, 3.812, 19.874], [0.521, 9.179, 21.932], [8.492, 2.183, 22.126], [1.773, 2.184, 23.518], [2.918, 7.434, 23.947], [0.329, 5.617, 19.493], [9.923, 7.322, 12.613], [4.226, 2.611, 18.158], [6.222, 9.187, 16.417], [9.778, 2.065, 18.146], [7.687, 3.885, 16.506], [6.362, 5.734, 15.699], [4.677, 9.136, 18.025], [3.003, 0.275, 17.366], [5.187, 3.611, 15.862], [3.391, 1.121, 13.91], [0.722, 5.108, 15.855], [1.779, 0.815, 19.168], [8.262, 0.365, 11.645], [9.448, 0.9, 13.944], [8.057, 0.406, 16.198], [0.777, 9.289, 19.698], [7.476, 2.114, 14.134], [4.443, 3.185, 13.211]]}, "structure_after_r2SCAN": {"cell_angstrom": [10.5, 10.5, 29.0], "elements": "O O Si O O O O O O O Si O O O Si Si O O Si Si O O Si Si O O Si O Si Si O Si Si Si Si Si O Si Si O Si O Si O O O O O Si O O O O O O Si O O O O O O O Si O O Si O O O O O O Hf Hf Hf O O O Hf O O O O O Hf O O O Hf Hf Hf O O O Hf O O O O O Hf O O O O O O O Hf O O O O Hf O Hf O O Hf Hf O O O Hf O O O O O Hf O Hf Hf Hf Hf O Hf O O O Hf O Hf Sr O Sm O O Sm O Sm O Sr Sr O O Sr O Sm O O", "tags": "101000101101001011110110100000111000111111111010111100001000001000010111221122212111221111121222212112122121221211111212211122222221111211122221111111111111111111", "positions_angstrom": [[8.716, 8.638, 9.981], [10.096, 2.97, 5.975], [1.208, 10.126, 11.253], [10.276, 7.886, 8.098], [8.275, 9.634, 7.455], [0.673, 5.413, 7.217], [8.2, 4.682, 10.36], [6.567, 9.819, 5.31], [0.916, 6.228, 9.666], [0.067, 9.394, 12.057], [7.968, 6.648, 6.324], [6.744, 6.22, 13.196], [10.433, 0.871, 7.52], [6.603, 4.826, 8.316], [6.276, 7.181, 12.046], [10.237, 1.318, 5.965], [3.503, 2.489, 10.911], [3.037, 2.039, 15.414], [7.086, 1.202, 10.73], [2.07, 5.36, 10.432], [8.426, 7.992, 5.468], [0.439, 2.966, 13.464], [4.868, 3.067, 11.68], [3.906, 7.888, 7.874], [2.936, 6.563, 11.1], [9.047, 0.356, 5.34], [1.273, 0.52, 8.35], [5.052, 3.951, 6.494], [8.095, 9.594, 5.842], [8.754, 8.41, 8.407], [5.541, 4.207, 10.72], [3.593, 8.066, 10.98], [3.069, 2.83, 9.418], [2.573, 0.771, 5.811], [4.541, 2.48, 6.945], [5.128, 10.182, 5.975], [1.338, 1.222, 11.771], [0.754, 2.852, 11.931], [7.748, 9.485, 10.95], [7.379, 8.454, 12.132], [6.661, 5.078, 9.952], [4.858, 8.001, 11.995], [4.055, 3.106, 16.01], [2.798, 4.439, 9.312], [1.468, 4.324, 11.522], [2.347, 10.496, 7.246], [5.836, 1.748, 11.526], [4.578, 6.407, 7.725], [8.943, 3.338, 9.81], [10.025, 2.811, 10.86], [6.462, 6.594, 10.509], [7.767, 2.216, 9.679], [7.896, 7.128, 7.893], [5.435, 1.147, 6.657], [3.135, 2.264, 6.149], [9.962, 4.317, 6.937], [6.592, 10.24, 10.074], [4.354, 2.448, 8.552], [2.32, 7.533, 7.635], [6.473, 6.124, 5.967], [8.878, 5.3, 6.214], [1.109, 0.936, 5.13], [4.013, 8.362, 9.429], [0.96, 6.769, 8.11], [9.624, 3.639, 8.384], [4.681, 8.892, 6.86], [5.628, 5.337, 7.118], [1.802, 1.963, 8.933], [3.78, 10.468, 5.051], [2.672, 9.337, 11.485], [3.132, 4.393, 16.378], [1.012, 10.08, 9.617], [5.928, 5.62, 21.359], [7.182, 2.118, 22.94], [8.671, 3.71, 17.812], [5.838, 2.252, 19.17], [8.651, 5.622, 21.546], [5.928, 2.119, 21.358], [5.89, 0.369, 23.315], [3.446, 4.467, 18.366], [5.889, 7.375, 23.315], [4.774, 7.381, 19.699], [10.682, 7.045, 17.396], [10.439, 4.589, 17.341], [0.636, 3.871, 23.307], [9.767, 7.37, 21.834], [5.408, 0.614, 15.146], [10.091, 9.384, 17.178], [9.864, 0.387, 19.624], [1.009, 8.242, 15.757], [8.867, 0.414, 17.622], [7.185, 9.117, 22.94], [7.5, 9.428, 17.97], [3.403, 2.121, 21.555], [5.931, 9.116, 21.357], [9.765, 3.87, 21.832], [0.636, 0.37, 23.308], [7.323, 7.471, 19.408], [8.652, 9.12, 21.547], [4.746, 3.945, 19.779], [10.01, 7.272, 19.7], [4.515, 7.373, 21.845], [2.396, 8.73, 17.423], [8.332, 7.369, 23.364], [3.077, 3.871, 23.367], [5.131, 5.679, 17.683], [5.889, 3.873, 23.316], [5.113, 0.39, 19.645], [8.33, 3.87, 23.359], [1.927, 9.119, 22.94], [1.862, 3.722, 19.209], [0.635, 7.37, 23.308], [7.919, 5.672, 17.796], [2.478, 6.914, 15.617], [6.372, 5.712, 19.297], [7.989, 7.549, 15.944], [0.666, 2.092, 19.247], [0.678, 5.614, 21.351], [9.858, 3.864, 19.702], [1.929, 5.618, 22.939], [7.184, 5.62, 22.94], [2.48, 6.194, 18.512], [7.3, 1.774, 17.885], [1.822, 9.975, 15.073], [9.766, 0.371, 21.834], [3.4, 9.123, 21.555], [3.076, 0.371, 23.37], [3.401, 5.622, 21.553], [0.675, 2.118, 21.353], [8.332, 0.369, 23.362], [4.516, 0.371, 21.846], [5.182, 7.354, 15.529], [8.736, 7.58, 17.786], [3.812, 7.281, 17.01], [5.905, 8.986, 19.263], [4.517, 3.873, 21.843], [10.614, 7.148, 14.357], [6.973, 2.055, 15.151], [7.172, 3.826, 19.312], [0.677, 9.116, 21.353], [8.648, 2.12, 21.546], [1.929, 2.12, 22.939], [3.075, 7.371, 23.368], [0.561, 5.573, 18.953], [9.696, 7.139, 12.328], [4.395, 2.524, 17.604], [6.45, 9.207, 15.785], [10.021, 2.06, 17.572], [8.047, 3.676, 15.917], [6.68, 5.658, 15.516], [4.905, 9.091, 17.467], [3.236, 0.258, 16.862], [5.494, 3.551, 15.479], [3.542, 0.875, 13.46], [1.002, 4.878, 15.186], [1.96, 0.722, 18.671], [8.302, 0.395, 11.556], [9.785, 0.783, 13.768], [8.245, 0.447, 15.679], [0.953, 9.092, 19.068], [7.766, 2.125, 13.493], [4.387, 3.263, 13.135]]}, "notes_on_the_results": {"known_limit": "Where our DFT code holds a lanthanide's 4f shell in the core, it uses pslibrary's PAW files with an added f projector. That projector was set by agreement with VASP, so a repeat in VASP isn't wholly independent. "}, "run_times": ["melt and quench of 2 cells with the learned potential PET-MAD, 64 runs (162 atoms): 2,085 to 5,682 s each on 4 vCPUs (AMD EPYC, Intel Xeon).", "r²SCAN relaxation in our DFT code, 128 runs (162 atoms): 158 to 825 s each on 16 vCPUs (AMD EPYC, Intel Xeon).", "HSE06 single point in our DFT code, 4 runs (162 atoms): 717 to 1,024 s each on 16 vCPUs (Intel Xeon)."]}